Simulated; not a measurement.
{"formula": "RbIn2MoF8", "space_group": "C2/m", "property": "effective masses", "method": {"name": "r²SCAN+U without spin–orbit coupling or phonons, as the bare bands' conductivity masses, averaged over each edge's carriers at 300 K", "program": "The DFT code and BoltzTraP2 26.3.1", "known_error": "We have no test on magnets, whose masses depend strongly on the functional and the U."}, "notes": ["A carrier's mass is the harmonic mean over directions.", "The distance to the next band is the least at one k-point, among the states within 0.1 eV of the edge.", "A density-of-states mass is that of one band with both spins which would hold as many carriers.", "Spin–orbit coupling on its heavy atoms can change the masses markedly.", "The moments are held in their order, which a real crystal may have lost at 300 K. Another order, even of nearly the same energy, can halve or double a heavy mass.", "These masses can depend strongly on the U, and with the same U two codes differed by a quarter in one of our tests. Real carriers in such a crystal may hop as small polarons, which are left out.", "Coordinates of k are in the reciprocal axes of the conventional cell.", "The remaining notes are on the crystal's structure and ground state.", "The gap in r²SCAN+U may be too narrow, but a U on Mo or W can also open a gap in a crystal that is really a metal.", "r²SCAN+U can choose the wrong magnetic order, or give one to a crystal that really has none."], "caution": "The crystal's structure or ground state is in some doubt; see the notes after the results.", "values": {"electron_mass_mₑ": 0.97, "electron_masses_by_direction_mₑ": {"along c": 0.38, "along b": 4.3, "normal to the bc plane": 5.1}, "electron_density_of_states_mass_mₑ": 3.1, "effective_density_of_conduction_states_at_300_K_per_cm3": 1.4e+20, "conduction_bottom_at": "zone-boundary point k = (0.5, 0.5, −0.5)", "distance_to_the_next_conduction_band_of_its_spin_eV": 2.16, "distance_to_the_conduction_bottom_of_the_other_spin_eV": 0.03, "hole_mass_mₑ": 2.0, "hole_masses_by_direction_mₑ": {"along b": 1.2, "normal to the ab plane": 2.5, "along a": 3.6}, "hole_density_of_states_mass_mₑ": 1.3, "effective_density_of_valence_states_at_300_K_per_cm3": 3.6e+19, "valence_top_at": "zone-boundary point k = (1, 0, −0.5)", "distance_to_the_next_valence_band_of_its_spin_eV": 0.44, "distance_to_the_valence_top_of_the_other_spin_eV": 0.52}, "structure": {"cell": {"a": 8.51, "b": 7.459, "c": 6.485, "beta": 91.68}, "sites": [["Rb", "2a", 0, 0, 0], ["In", "4i", 0.4575, 0, 0.715], ["Mo", "2c", 0, 0, 0.5], ["F", "4i", 0.2031, 0, 0.6765], ["F", "4i", 0.3623, 0, 0.0342], ["F", "8j", 0.0839, 0.204, 0.3146]], "relaxed_in": "r²SCAN+U (U = 2.7 eV on Mo)", "starting_structure": "a calculated one from the Alexandria database"}, "ground_state": {"method": "r²SCAN+U", "program": "dft", "energy_above_hull_meV_per_atom": 97, "magnetic_order": "ferromagnetic", "kind_of_order_is_decided_in_this_method": false}, "notes_on_the_results": {"notes": ["The remaining notes are on the crystal's structure and ground state.", "The crystal's relaxation began in space group P-1 with 12 atoms in the primitive cell, and ended within 0.03 Å of the higher symmetry of space group C2/m.", "The lowest calculated mixture of competing phases rests on the fitted energy of Mo, with which that metal's compounds are usually off by 0.1 eV for each of its atoms, and seldom by over 0.3. Alloys and other metal-rich compounds of Mo are left out in r²SCAN+U, and one of them might lower the mixture.", "The magnetic order is undecided, since the lowest states are too close to rank with confidence.", "The gap depends on the order: in r²SCAN+U and on the same k-points, another state, with opposed spins and no net moment, has a gap that is 0.07 eV wider."]}, "run_times": {"this_property": ["r²SCAN+U single point with band energies, 5 runs (12 atoms, 200 k-points, spin-polarised): from 29 s (bands at 294 k-points) to 56 s (bands at 263 k-points) on 16 vCPUs (Intel Xeon), summing to 3.1 min.", "BoltzTraP2, band interpolation and Boltzmann transport (12 atoms, 3 bands, 658 irreducible k-points): 12 s on 4 vCPUs (AMD EPYC).", "Together these used 51 vCPU-minutes."]}}